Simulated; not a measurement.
{"formula": "CaWO4", "space_group": "Cmc2_1", "property": "second-order optical susceptibility", "method": {"name": "r²SCAN perturbation theory to third order, for the electrons at low frequency with the ions held", "program": "The DFT code, with our own scripts for the figures over directions", "known_error": "In our tests on 17 crystals with gaps over 1.5 eV in r²SCAN, a main entry was typically 15% from the one measured with infrared light and at worst 3 times it, in NaNO₂, and small entries were far rougher."}, "notes": ["The response has local fields but no excitons, and keeps r²SCAN's own gap, which is about 2.7 eV on its k-mesh, though a mesh can miss the band edges.", "d is half of χ⁽²⁾, in Voigt's notation with x, y and z along a, b and c. Symmetry, and Kleinman's at low frequency, gives the entries that aren't listed, and all change sign in the inverted crystal.", "A powder's d is Kurtz and Perry's root mean square over orientations, which ignores phase matching. The largest d is a size, without its sign.", "Miller's ratio is the powder's d over the cube of the mean linear susceptibility.", "The values leave out spin–orbit coupling.", "The remaining notes are on the crystal's structure and ground state.", "The gap in r²SCAN is typically 20 to 30% too narrow, by our tests."], "caution": "Some of these results are doubtful; see the notes after them.", "values": {"powder_d_pm_per_V": 9.31, "largest_d_with_pump_and_harmonic_polarised_alike_pm_per_V": 12.6, "light_polarised_for_that_d": "along c", "d_pm_per_V": {"d33": 12.6, "d32": 6.45, "d31": 6.12}, "refractive_indices_for_light_polarised": {"along a": 2.276, "along b": 2.12, "along c": 2.12}, "miller_ratio_pm_per_V": 0.18}, "measured": ["Measured on CaWO4 (I41/a): refractive index 1.918 (powder, at 589 nm, in the basal plane, grain immersion in white light).", "Measured on CaWO4 (scheelite, I41/a): refractive index 1.936 (at 589 nm, along c, natural mineral).", "Measured on CaWO4 (I41/a): refractive index 1.92 (single crystal, at 589 nm, in the basal plane, 298 K).", "Measured on CaWO4 (I41/a): refractive index 1.9343 (at 589.3 nm, along c).", "Measured on CaWO4 (scheelite, I41/a): refractive index 1.9107 (at 667 nm, in the basal plane).", "Measured on CaWO4 (scheelite, I41/a): refractive index 1.934 (at 589 nm, along c)."], "structure": {"cell": {"a": 3.822, "b": 14.762, "c": 5.465}, "sites": [["Ca", "4a", 0, 0.1806, 0], ["W", "4a", 0, 0.4105, 0.0505], ["O", "4a", 0, 0.0865, 0.5879], ["O", "4a", 0, 0.3059, 0.2566], ["O", "4a", 0, 0.3418, 0.7792], ["O", "4a", 0, 0.4785, 0.389]], "relaxed_in": "r²SCAN", "starting_structure": "a calculated one from the Alexandria database"}, "ground_state": {"method": "r²SCAN", "program": "dft", "energy_above_hull_meV_per_atom": 102, "magnetic_order": "none"}, "notes_on_the_results": {"notes": ["A vibration at Γ is imaginary, at 151i cm⁻¹, so in r²SCAN the crystal would distort, unless zero-point motion or heat holds it. The values are for the structure as it stands.", "The remaining notes are on the crystal's structure and ground state.", "The crystal lies 102 meV per atom above another structure of this formula, a measured one (COD 9009627) in space group I4_1/a."]}, "run_times": {"this_property": ["r²SCAN DFPT Raman tensors and χ⁽²⁾ with their ground state (12 atoms, 48 k-points, 486-point k-mesh for the density and further k-points of its own for the field's response): 2.8 min on 16 vCPUs (Intel Xeon)."]}}